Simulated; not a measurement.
{"material": "amorphous Ti₉₂Hf₈ oxide", "family": "optical oxide films and glasses", "design": {"base": "Ti", "second": "Hf", "second_percent": 8, "third": null, "third_percent": 0, "fourth": null, "fourth_percent": 0}, "nominal_atomic_percent": {"Hf": 2.67, "O": 66.67, "Ti": 30.67}, "method": "One cell of this glass, which learned potentials quenched from the melt and DFT then relaxed. One cell's values scatter about the glass's. Springs kept the hot anions from pairing. So fast a quench leaves more disorder than a real glass has, and the composition may really crystallise or unmix. VASP then calculated the cells in r²SCAN+rVV10 at one k-point, without spin. A learned potential proposes how the ions follow a strain or a field, and directions in which it slides are pinned. That can leave one cell's modulus a fifth too high. The moduli are Voigt's averages, an upper bound. Neighbours are counted within 1.32 times the cation's usual distance to its three nearest anions, and their means are over the cations. The mean bond length averages each kind of bond's median. The formation energy is from the elements' crystals and molecules, with no correction. The electrons' responses are plain r²SCAN's. The spectrum is of independent electrons on a finer mesh, with the empty bands raised by HSE06's shift. Tauc's line is fitted where α is 30,000 to 200,000 per cm, and no gap is given where it ends well below the cells' lowest transitions. The index is at 633 nm, from ε∞ in a finite field, with that spectrum's dispersion.", "check_against_measurements": {"summary": "Against measurements on dense films and bulk glasses of oxides and oxynitrides, this method's mean error, and its root-mean-square error in a change, were: density 1% low and 5% (45 cases); Young's modulus 18% low and 21% (29 cases); index 1% high and 3% (34 cases); dielectric constant κ 3% low and 37% (76 cases); Tauc gap 13% low and 23% (31 cases, and 1 with no value). Over amorphous materials of all sorts, they were 1% high and 2% for 50 bond lengths, and 1% high and 13% for 53 coordination numbers. No formation energy or thermal conductivity was compared.", "properties": {"density": {"bar": "met", "least_change_taken_as_resolved": "12%"}, "Young's modulus": {"bar": "missed, with an error in a change of 21% (23% among films), against a bar of 11% and 64% for predicting no change", "least_change_taken_as_resolved": "26%"}, "refractive index": {"bar": "missed, with an error in a change of 4.1% among films, against a bar of 3.5% and 19% for predicting no change", "least_change_taken_as_resolved": "7%"}, "dielectric constant κ": {"bar": "missed, with an error in a change of 37% (45% among films), against a bar of 15% and 90% for predicting no change", "least_change_taken_as_resolved": "57%"}, "Tauc gap": {"bar": "missed, with an error in a change of 23%, against a bar of 9% and 39% for predicting no change", "least_change_taken_as_resolved": "26%"}, "mean bond length": {"bar": "missed, with an error in a change of 2.7% among films, against a bar of 2% and 22% for predicting no change", "least_change_taken_as_resolved": "4%"}, "mean coordination number": {"bar": "missed, with an error in a change of 13% (15% among films), against a bar of 10% and 69% for predicting no change", "least_change_taken_as_resolved": "17%"}}}, "atoms_in_the_cell": {"Hf": 3, "O": 68, "Ti": 31}, "density_g_per_cm3": 4.511, "youngs_modulus_gpa": 114.511, "mean_coordination": 5.794, "mean_bond_length_angstrom": 1.962, "formation_energy_ev_per_atom": -3.326, "static_dielectric_constant": 33.088, "refractive_index": 2.429, "tauc_gap_ev": 3.906, "bulk_modulus_gpa": 108.348, "shear_modulus_gpa": 43.249, "electronic_dielectric_constant": 5.544, "hse06_gap_between_levels_at_gamma_ev": 4.081, "failures": [], "structure_from_the_learned_potential": {"cubic_cell_side_angstrom": 10.469, "positions_angstrom": {"Hf": [[2.447, 3.927, 2.144], [6.417, 10.14, 2.597], [0.52, 1.515, 7.514]], "O": [[1.606, 1.26, 0.184], [3.771, 9.535, 5.834], [7.4, 3.678, 5.107], [10.083, 3.399, 6.869], [2.806, 3.713, 10.402], [2.23, 10.278, 3.973], [7.797, 4.07, 8.441], [2.057, 7.561, 3.471], [6.817, 7.013, 9.017], [6.06, 1.114, 1.142], [4.752, 6.879, 0.474], [3.214, 7.079, 5.573], [7.766, 8.934, 6.722], [9.709, 2.119, 9.485], [5.451, 10.233, 7.855], [8.254, 1.357, 6.519], [0.514, 8.304, 10.427], [2.925, 8.855, 1.553], [2.478, 0.897, 7.884], [4.408, 8.043, 8.303], [5.628, 9.17, 0.664], [4.903, 7.699, 3.417], [0.778, 4.848, 3.48], [0.43, 6.829, 5.689], [3.83, 10.328, 9.747], [0.031, 1.107, 2.662], [6.085, 3.02, 6.992], [4.458, 2.265, 4.883], [9.389, 10.426, 0.458], [6.129, 3.22, 2.982], [6.653, 9.251, 4.482], [7.225, 1.599, 9.268], [8.5, 6.001, 7.017], [2.056, 5.763, 1.271], [8.554, 2.458, 1.411], [2.016, 2.585, 3.698], [3.367, 5.163, 3.568], [2.449, 5.945, 8.021], [4.446, 4.824, 6.298], [1.701, 4.49, 5.826], [4.535, 10.285, 3.304], [4.754, 5.004, 8.898], [0.26, 9.061, 2.459], [5.828, 7.214, 6.438], [1.684, 3.074, 8.352], [7.283, 9.584, 9.324], [6.51, 3.736, 0.12], [6.671, 6.283, 1.844], [1.93, 8.742, 7.828], [9.531, 2.822, 4.286], [4.42, 4.617, 1.387], [9.982, 10.4, 8.086], [8.243, 7.096, 4.679], [7.599, 0.936, 3.707], [7.727, 8.73, 1.919], [9.031, 4.91, 0.09], [10.205, 6.832, 1.893], [8.576, 7.401, 10.468], [5.902, 5.531, 4.262], [2.562, 7.272, 10.067], [3.74, 2.186, 2.037], [9.725, 7.761, 8.143], [8.526, 4.664, 2.8], [0.527, 3.453, 1.36], [9.594, 9.616, 5.014], [0.803, 1.383, 5.582], [4.748, 2.17, 9.472], [0.134, 5.612, 8.784]], "Ti": [[6.355, 8.456, 7.899], [3.876, 8.616, 0.084], [8.733, 6.208, 8.857], [0.695, 3.138, 4.882], [9.949, 5.044, 1.867], [9.271, 7.442, 6.205], [9.432, 8.599, 1.147], [1.781, 6.073, 4.568], [3.527, 5.546, 10.262], [4.055, 6.443, 7.023], [8.061, 2.94, 3.257], [5.783, 0.357, 9.705], [8.703, 0.339, 9.251], [6.742, 7.485, 0.569], [5.463, 3.771, 5.271], [7.979, 10.315, 5.384], [1.126, 4.618, 7.609], [1.051, 7.522, 8.744], [10.452, 1.686, 0.953], [8.086, 3.156, 6.689], [3.454, 8.747, 4.175], [3.487, 1.339, 3.699], [8.32, 3.28, 10.196], [6.509, 7.338, 4.741], [5.0, 5.919, 2.729], [3.521, 9.782, 7.608], [1.544, 7.555, 1.441], [5.843, 3.57, 8.762], [2.817, 2.01, 9.557], [0.415, 10.27, 3.783], [5.433, 2.86, 1.404]]}}, "structure_relaxed_by_dft": {"cubic_cell_side_angstrom": 10.458, "positions_angstrom": {"Hf": [[2.448, 3.92, 2.148], [6.402, 10.128, 2.581], [0.522, 1.516, 7.516]], "O": [[1.6, 1.238, 0.189], [3.786, 9.518, 5.823], [7.375, 3.674, 5.081], [10.083, 3.394, 6.889], [2.815, 3.692, 10.406], [2.228, 10.254, 3.969], [7.794, 4.089, 8.442], [2.064, 7.548, 3.465], [6.826, 6.987, 8.992], [6.053, 1.124, 1.135], [4.749, 6.89, 0.383], [3.206, 7.063, 5.573], [7.743, 8.921, 6.696], [9.716, 2.1, 9.487], [5.459, 10.218, 7.853], [8.246, 1.384, 6.501], [0.497, 8.304, 10.411], [2.924, 8.856, 1.533], [2.475, 0.909, 7.871], [4.406, 8.045, 8.297], [5.604, 9.17, 0.644], [4.907, 7.672, 3.409], [0.797, 4.834, 3.475], [0.437, 6.822, 5.682], [3.824, 10.337, 9.724], [0.014, 1.115, 2.685], [6.099, 3.037, 6.979], [4.472, 2.244, 4.865], [9.378, 10.408, 0.478], [6.118, 3.263, 2.959], [6.632, 9.257, 4.462], [7.242, 1.593, 9.266], [8.516, 5.938, 6.995], [2.08, 5.767, 1.292], [8.552, 2.463, 1.412], [2.017, 2.57, 3.696], [3.388, 5.126, 3.588], [2.443, 5.944, 8.016], [4.424, 4.815, 6.287], [1.7, 4.479, 5.83], [4.521, 10.26, 3.278], [4.73, 5.009, 8.863], [0.278, 9.049, 2.446], [5.816, 7.197, 6.448], [1.695, 3.079, 8.358], [7.274, 9.557, 9.332], [6.496, 3.732, 0.096], [6.642, 6.259, 1.812], [1.936, 8.742, 7.823], [9.508, 2.865, 4.316], [4.417, 4.641, 1.374], [9.966, 10.384, 8.063], [8.233, 7.102, 4.674], [7.571, 0.955, 3.694], [7.702, 8.713, 1.916], [9.022, 4.884, 0.086], [10.203, 6.82, 1.883], [8.566, 7.369, 0.009], [5.916, 5.537, 4.297], [2.529, 7.269, 10.055], [3.744, 2.189, 2.039], [9.679, 7.746, 8.124], [8.521, 4.671, 2.801], [0.542, 3.438, 1.36], [9.559, 9.627, 4.991], [0.795, 1.38, 5.58], [4.756, 2.172, 9.443], [0.146, 5.635, 8.796]], "Ti": [[6.344, 8.46, 7.888], [3.858, 8.612, 0.042], [8.692, 6.144, 8.87], [0.71, 3.139, 4.88], [9.945, 5.028, 1.871], [9.256, 7.406, 6.213], [9.407, 8.561, 1.167], [1.79, 6.072, 4.583], [3.517, 5.558, 10.252], [4.053, 6.428, 7.034], [8.052, 2.939, 3.275], [5.785, 0.363, 9.703], [8.705, 0.312, 9.255], [6.719, 7.472, 0.548], [5.448, 3.763, 5.264], [7.953, 10.325, 5.373], [1.122, 4.613, 7.621], [1.014, 7.527, 8.74], [10.445, 1.667, 0.958], [8.097, 3.181, 6.664], [3.453, 8.732, 4.17], [3.479, 1.326, 3.689], [8.31, 3.245, 10.182], [6.499, 7.351, 4.754], [5.011, 5.879, 2.768], [3.5, 9.777, 7.596], [1.549, 7.567, 1.438], [5.828, 3.587, 8.736], [2.822, 2.002, 9.561], [0.409, 10.255, 3.78], [5.422, 2.878, 1.39]]}}, "run_times": ["melt and quench on the learned potential PET-MAD-S 1.6 (with VASP's single points, to correct its pressure), 6 runs (99 to 102 atoms): 7,616 to 8,201 s each on 4 vCPUs (AMD EPYC).", "r²SCAN+rVV10 relaxation in VASP, 6 runs (99 to 102 atoms): 406 to 2,231 s each on 16 vCPUs (AMD EPYC).", "r²SCAN response to a field in VASP, 4 runs (99 to 102 atoms): 1,002 to 2,560 s each on 16 vCPUs (AMD EPYC, Intel Xeon).", "r²SCAN+rVV10 force constants in VASP, 4 runs (99 to 102 atoms): 682 to 906 s each on 16 vCPUs (AMD EPYC, Intel Xeon).", "r²SCAN+rVV10 elastic constants in VASP, 6 runs (99 to 102 atoms): 936 to 3,111 s each on 16 vCPUs (AMD EPYC, Intel Xeon).", "HSE06 levels in VASP, 4 runs (99 to 102 atoms): 179 to 318 s each on 16 vCPUs (AMD EPYC, Intel Xeon).", "r²SCAN optical spectrum in VASP, 4 runs (99 to 102 atoms): 873 to 1,108 s each on 16 vCPUs (AMD EPYC)."]}